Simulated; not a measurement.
{"formula": "TlNpF5", "space_group": "Immm", "property": "magnetic ordering temperature, exchange couplings and magnons", "method": {"name": "r²SCAN+U (U = 1 eV on Np) fit to collinear orders' energies, with a classical Monte Carlo", "program": "The DFT code and UppASD 6.0.2", "known_error": "Our tests had too few crystals with such spins to give its error."}, "notes": ["These values belong to the calculated collinear order, which may well not be the real one, and another order would have others.", "The couplings are from the energies of collinear orders, with the relaxed crystal held. 18 runs were made, in cells of up to 28 atoms. The k-meshes have 16 to 45 points.", "The Curie–Weiss temperature is much rougher than an ordering temperature, and can have the wrong sign where couplings compete.", "With the same couplings, quantum spins S would have mean-field and Curie–Weiss temperatures (S + 1)/S times as large as these classical ones.", "With a U the couplings and magnons may still be too strong. Classical spins order too low, which can hide that in the temperature.", "The remaining notes are on the crystal's structure and ground state.", "The ground state's moments on neptunium are the spins alone, without the orbital moments that spin–orbit coupling brings. The real moments on neptunium, and their order, may be quite different, or they may vanish.", "With spin–orbit coupling a gap in r²SCAN+U is usually too narrow, so it needn't be nearer the real one than the gap without.", "r²SCAN+U can choose the wrong magnetic order, or give one to a crystal that really has none."], "caution": "Some of these results are doubtful; see the notes after them.", "values": {"neel_temperature_K": null}, "structure": {"cell": {"a": 4.545, "b": 7.777, "c": 9.645}, "sites": [["Tl", "2a", 0, 0, 0], ["Np", "2c", 0.5, 0.5, 0], ["F", "2d", 0.5, 0, 0.5], ["F", "4h", 0, 0.2763, 0.5], ["F", "4i", 0, 0, 0.2806]], "relaxed_in": "r²SCAN+U (U = 1 eV on Np)", "starting_structure": "a calculated one from the Alexandria database"}, "ground_state": {"method": "r²SCAN+U", "program": "dft", "energy_above_hull_meV_per_atom": 107, "magnetic_order": "antiferromagnetic"}, "notes_on_the_results": {"notes": ["Because of the f moments of Np, none of the figures below is given as a value.", "They are fitted to E = −Σ J e·e over pairs of unit vectors, so a positive J favours parallel spins. There are 6 couplings, out to 9.2 Å, which take in those of longer bonds. Of the couplings, 4 are too small to tell from none, and taken as none. The fit misses the energies by 0.01 meV per spin, where those energies span 1.5 meV per spin. The spins are Np 3.0 μB, by the orders' net moments. Spin–orbit coupling is left out, and the functional describes the f moments of Np badly, so what follows may be far from the truth. One of the orders lies 0.05 meV per spin below the calculated order.", "The chief couplings in meV, each with the first atom's number of such neighbours and how their spins lie: Np–Np −0.72 (2 at 4.55 Å, opposed), −0.01 (4 at 9.01 Å, parallel).", "All of one atom's couplings add up to: Np +1.38 meV. In such a sum each counts as positive where it favours this order. In the model, parallel spins lie 1.4 meV per spin above this order, with the structure held.", "Cooled in UppASD, the model ends in a spiral or canted state, 0.05 meV per spin below this order. That gain is 6.6% of the cooled state's energy. In that state the Np–Np pairs at 9.01 Å that are parallel in this order have a mean cosine of −1.00.", "In a classical Monte Carlo (UppASD) the cooled state orders at 0.98 K, against 5.7 K in mean field. That state isn't the collinear order that was calculated. In one direction its order has next to no stiffness, since its layers or chains are hardly coupled or since couplings cancel, and a lone layer or chain of such spins never quite orders. So the Monte Carlo's figure is only an estimate: the temperature at which the order spreads across the finite sample that was simulated, or across one of its layers. Whether and where the real crystal orders would depend on its anisotropy and on quantum fluctuations, which are left out. The Curie–Weiss temperature is −5.7 K for these classical spins.", "The remaining notes are on the crystal's structure and ground state.", "The crystal lies 107 meV per atom above another structure of this formula, one built by analogy with a form of TlThF₅, in space group P2_1/c."]}, "run_times": {"this_property": ["r²SCAN+U single point, 8 runs (14 atoms, spin-polarised): from 36 s (45 k-points) to 57 s (30 k-points) on 4 vCPUs (Intel Xeon), summing to 7.1 min.", "r²SCAN+U single point, 10 runs (28 atoms, spin-polarised): from 27 s to 56 s (both of those: 16 k-points) on 16 vCPUs (Intel Xeon), summing to 6.6 min.", "UppASD, classical Heisenberg Monte Carlo temperature scan with the model's ground state (2 spins and 6 couplings per cell, supercells of some thousands of spins): 49 s on 16 vCPUs (AMD EPYC).", "Together these used 2.5 vCPU-hours."]}}